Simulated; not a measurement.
{"formula": "C5H9LiO2", "space_group": "P2_1/c", "property": "electric field gradients and quadrupole couplings", "method": {"name": "r²SCAN+rVV10", "program": "dft", "known_error": "In our tests on 74 crystals, 83 quadrupole couplings of various elements lay typically 10% from the measured ones, and within 25% four times in five, though small ones can be far off."}, "notes": ["The gradients are for atoms at rest. Vzz is the tensor's principal value of largest size. A coupling is the size of eQVzz/h, for the isotope's tabulated quadrupole moment Q (Stone, IAEA, INDC(NDS)-0833, 2021). A site's number counts its element's sites in the structure's order.", "Our tests had no ²H. Where water or a CH₃, NH₃ or NH₄ group turns, a measured coupling is an average, and can be far smaller.", "The remaining notes are on the crystal's structure and ground state.", "The gap in r²SCAN+rVV10 is typically 20 to 30% too narrow, by our tests."], "caution": "Some of these results are doubtful; see the notes after them.", "structure": {"cell": {"a": 14.182, "b": 4.891, "c": 8.311, "beta": 96.84}, "sites": [["Li", "4e", 0.0036, 0.0998, 0.1459], ["H", "4e", 0.1488, 0.1551, 0.4063], ["H", "4e", 0.214, 0.196, 0.5954], ["H", "4e", 0.2235, 0.7984, 0.8695], ["H", "4e", 0.2825, 0.7142, 0.566], ["H", "4e", 0.3143, 0.1056, 0.291], ["H", "4e", 0.3687, 0.1414, 0.4902], ["H", "4e", 0.3898, 0.6336, 0.2802], ["H", "4e", 0.4481, 0.6897, 0.4769], ["H", "4e", 0.4754, 0.6034, 0.8143], ["C", "4e", 0.1027, 0.5948, 0.0889], ["C", "4e", 0.182, 0.0401, 0.5118], ["C", "4e", 0.2563, 0.6573, 0.9621], ["C", "4e", 0.3397, -0.0106, 0.4005], ["C", "4e", 0.4178, 0.7077, 0.8657], ["O", "4e", 0.0584, 0.047, 0.6832], ["O", "4e", 0.083, 0.6587, 0.5561]], "relaxed_in": "r²SCAN+rVV10", "starting_structure": "a measured one from the Crystallography Open Database"}, "values": {"sites": {"Li": {"Vzz_1e21_V_per_m2": 0.083, "asymmetry": 0.55, "Vzz_axis": "towards a neighbouring O", "isotope": "7Li", "quadrupole_coupling_size_MHz": 0.08, "highest_NQR_line_MHz": 0.042}, "H1": {"Vzz_1e21_V_per_m2": 2.64, "asymmetry": 0.03, "isotope": "2H", "quadrupole_coupling_size_MHz": 0.182, "highest_NQR_line_MHz": 0.138}, "H2": {"Vzz_1e21_V_per_m2": 2.76, "asymmetry": 0.05, "isotope": "2H", "quadrupole_coupling_size_MHz": 0.191, "highest_NQR_line_MHz": 0.145}, "H3": {"Vzz_1e21_V_per_m2": 2.75, "asymmetry": 0.02, "isotope": "2H", "quadrupole_coupling_size_MHz": 0.19, "highest_NQR_line_MHz": 0.144}, "H4": {"Vzz_1e21_V_per_m2": 2.73, "asymmetry": 0.03, "isotope": "2H", "quadrupole_coupling_size_MHz": 0.189, "highest_NQR_line_MHz": 0.143}, "H5": {"Vzz_1e21_V_per_m2": 2.74, "asymmetry": 0.02, "isotope": "2H", "quadrupole_coupling_size_MHz": 0.19, "highest_NQR_line_MHz": 0.143}, "H6": {"Vzz_1e21_V_per_m2": 2.72, "asymmetry": 0.02, "isotope": "2H", "quadrupole_coupling_size_MHz": 0.188, "highest_NQR_line_MHz": 0.142}, "H7": {"Vzz_1e21_V_per_m2": 2.79, "asymmetry": 0.03, "isotope": "2H", "quadrupole_coupling_size_MHz": 0.193, "highest_NQR_line_MHz": 0.146}, "H8": {"Vzz_1e21_V_per_m2": 2.8, "asymmetry": 0.03, "isotope": "2H", "quadrupole_coupling_size_MHz": 0.193, "highest_NQR_line_MHz": 0.146}, "H9": {"Vzz_1e21_V_per_m2": 2.82, "asymmetry": 0.02, "isotope": "2H", "quadrupole_coupling_size_MHz": 0.195, "highest_NQR_line_MHz": 0.147}, "C1": {"Vzz_1e21_V_per_m2": 4.48, "asymmetry": 0.43}, "C2": {"Vzz_1e21_V_per_m2": 0.55, "asymmetry": 0.56}, "C3": {"Vzz_1e21_V_per_m2": -0.51, "asymmetry": 0.84}, "C4": {"Vzz_1e21_V_per_m2": -0.37, "asymmetry": 0.58}, "C5": {"Vzz_1e21_V_per_m2": 0.38, "asymmetry": 0.1}, "O1": {"Vzz_1e21_V_per_m2": -12.8, "asymmetry": 0.65, "isotope": "17O", "quadrupole_coupling_size_MHz": 7.94, "highest_NQR_line_MHz": 2.22}, "O2": {"Vzz_1e21_V_per_m2": -13.5, "asymmetry": 0.51, "isotope": "17O", "quadrupole_coupling_size_MHz": 8.38, "highest_NQR_line_MHz": 2.4}}}, "ground_state": {"method": "r²SCAN+rVV10", "program": "dft", "energy_above_hull_meV_per_atom": 51, "magnetic_order": "none"}, "notes_on_the_results": {"notes": ["Where the asymmetry is near 1, Vzz's sign and axis say little.", "The remaining notes are on the crystal's structure and ground state.", "Its volume ends 9% smaller and its cell's c ends 6% shorter than in the measured structure from which it began. The calculation leaves out thermal and zero-point expansion."]}, "run_times": {"this_property": ["r²SCAN+rVV10 single point with electric field gradients (68 atoms, 80 k-points): 17 s on 16 vCPUs (AMD EPYC)."]}}